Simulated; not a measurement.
{"what": "Modifying a surface, as before an etch: added HBr, on bare rutile TiO₂(110)", "coverage": "2 HBr molecules in the cell, which is 1.7 per nm², or 1/3 for each (1×1) cell of the unreconstructed face", "series": "The coverage changes, through 1, 2, 3, 4, 6 and 9 in the cell.", "method": "Plane-wave PAW DFT in our DFT code, with a smooth cutoff centred on 570 eV, a Γ-centred 2×2 mesh, a dipole correction, and Gaussian smearing of 0.02 eV, extrapolated to zero. Slabs and gases were relaxed in r²SCAN+rVV10. RPBE, rev-vdW-DF2 and HSE06 are single points on the r²SCAN+rVV10 structures and lattice, and of those only rev-vdW-DF2 has dispersion. The cell keeps the untreated lattice, so a modified layer can be strained. Energies have no zero-point, thermal or spin–orbit terms, and none is a barrier. Each slab's energy had a search for lower electronic states, spin-polarised ones included (a lighter one in HSE06). Each gas is the lowest of a few shapes, in each functional's own lowest spin, which needn't be the measured ground state.", "starting_surface": "Ti₃₆H₁₂O₇₈, over 114.8 Å². The slab was cut from the bulk crystal, with 3 trilayers, of which the lowest is held. Its back has split water, which stands in for the crystal below. Binding on this face swings with the number of layers. On the bare slab, split water is bound about 0.1 eV (8%) more strongly than the mean for six and seven layers, and NH₃ within 2% of it. The slab's highest filled level lies in its lower half, about 0.3 eV inside the upper half's gap.", "search": "Basin hopping with short anneals, on the learned potentials PET-MAD-XS and PET-MAD-S (1.6), which have no spin, tried 5,392 structures, with the added atoms on the surface, in its bonds and beneath it. The lowest structures at a lower coverage (repeated at other sites) and with other added elements were also tried here, first on a learned potential. The surface's own atoms could move, but none was added or lost. A structure didn't count if a molecule had come off (but for a hydride that hydrogen bonds hold), if two like added atoms had bonded, if one lay among the held atoms, or if it stood over 6 Å above the starting top. DFT calculated 16 of them and relaxed 12, with PET-MAD-S choosing the optimiser's steps. The lowest in this cell needn't be the real surface's form, nor one that it can reach.", "known_errors": "This surface's values haven't been checked against measurements. On elemental metals, r²SCAN+rVV10 overbound 14 measured adatoms by a mean 12% of their bonds (0.41 eV), and RPBE erred by 5%. Against nine measured enthalpies of reactions among main-group gases, the bare electronic energies were off by a mean 2% (0.16 eV) in r²SCAN+rVV10, 8% in RPBE, 5% in rev-vdW-DF2 and 2% in HSE06. Against four of tungsten's fluorides, which also lack spin–orbit coupling, r²SCAN+rVV10 overbound by a mean 7% (0.9 eV). Removal energies haven't been checked against measurements, and aren't etch rates. They can jump by several eV between coverages, with how well the hole heals. Of about 1,600 whose remaining atoms another calculation also reached, a fifth were over 10% lower with the rest in its lowest known form. RPBE's removal energies can be far below the others'. In one test each on Si, TiN and HfO₂, relaxing the slabs in RPBE at its own volume raised them by 1, 5 and 19% (up to 0.65 eV), which closed under a fifth of that difference. A second search, twice as hard and from another seed, ended over 0.05 eV a cell above or below the first in 3 of 78 plain overlayers, and in 33 of 76 rebuilt layers. Those 33 differed by a median 3% of the mean reaction energy (0.04 eV), and four by over 10%. On the same structures and one k-point, VASP differed from our DFT code by a mean 0.7% in both 173 reaction energies (0.01 eV) and 100 removal energies (0.03 eV).", "lowest_structure_in_r²SCAN+rVV10": "The added atoms lie on the surface, and break none of its back bonds. Still whole: 0 of the 2 HBr.", "reaction_energies_eV (negative is downhill)": [{"reaction": "HBr(g) → HBr(surface, split or whole)", "mean_from_the_starting_surface": {"r²SCAN+rVV10": -1.55, "RPBE": -0.68, "rev-vdW-DF2": -1.33, "HSE06": -1.21}, "methods_on_its_sign": "they agree", "mean_from_1_to_2_in_the_cell": {"r²SCAN+rVV10": -1.51, "RPBE": -0.61, "rev-vdW-DF2": -1.29, "HSE06": -1.16}}], "taking_off_an_atom": {"about": "The energy to take one atom of the surface into the gas, alone or with ligands from within 5 Å. PET-MAD-S ranked up to 12 unlike atoms that have enough within that reach, mostly with only their own and the nearest others, and DFT relaxed what the easiest of those left behind. That had no further search, so each value is an upper bound on its reaction's energy in this cell. A lone atom was taken from a modified site. Bonds and moves are net changes, since a like atom can drop into the hole. Only these products were tried.", "from_this_surface": [{"leaves_as": "H₂O(g)", "its_unpaired_electrons_in_r²SCAN+rVV10": 0, "energy_eV": {"r²SCAN+rVV10": 3.18, "RPBE": 2.21, "rev-vdW-DF2": 2.85, "HSE06": 2.86}, "methods_on_the_sign": "they agree", "bonds_cut": {"Ti–O": 3, "O–H": 2}, "net_bonds_gained_by_the_rest": {"Ti–Br": 2}, "its_ligands": "It had none of its 2 ligands, and took 2 from other atoms.", "atoms_tried": 1, "largest_move_of_the_rest_Å": 2.07, "with_the_rest_in_its_lowest_known_form": {"about": "Another calculation reached a lower structure of the remaining atoms, as the surface with O replaced by 2 Br (1 in the cell). Getting there from this one may take several hops, which weren't calculated.", "energy_eV": {"r²SCAN+rVV10": 1.75, "RPBE": 0.85, "rev-vdW-DF2": 1.51, "HSE06": 1.44}}}]}, "the_modified_layer": {"about": "All in r²SCAN+rVV10, as means over each group. For the surface's own atoms, two numbers are the values before and after the modification. Bonds are judged by distance. A back bond joins two of the starting surface's atoms, other than H and terminal groups, and counts as broken once it's 25% longer or another atom has gone into it. ICOHP (more negative for a stronger covalent bond, and not a bond energy) and the bond order ICOBI come from our DFT code's own, still provisional projection, and compare only between bonds of the same elements. Bader's charges are left out where their basins are in doubt. Löwdin's depend on the projection, and show only trends.", "added_atoms": [{"atoms": "2 Br, bonded to 1 Ti", "height_over_those_Å": 2.44, "Bader_charge_e": -0.54, "Löwdin_charge_e": -0.32, "Br–Ti": {"length_Å": 2.444, "ICOHP_eV": -3.82, "ICOBI": 0.88}}, {"atoms": "2 H, bonded to 1 O", "height_over_those_Å": 0.76, "Bader_charge_e": 0.62, "Löwdin_charge_e": 0.41, "H–O": {"length_Å": 0.972, "ICOHP_eV": -9.16, "ICOBI": 0.75}}], "lowest_and_highest_added_atom_over_the_starting_top_Å": [0.77, 1.36], "mean_distance_to_the_nearest_like_added_atom_Å": {"H": 6.48, "Br": 6.48}, "the_surface's_atoms": [{"atoms": "2 O, bonded to 1 H of the added atoms", "rise_Å": 0.01, "Bader_charge_e": [-1.04, -1.23], "change_of_Löwdin_charge_e": -0.13, "back_bonds_an_atom": {"before": 2.0, "kept": 2.0}, "kept_back_bonds": {"to": "Ti", "length_Å": [1.817, 1.994], "ICOHP_eV": [-6.06, -3.73], "ICOBI": [0.989, 0.517]}}, {"atoms": "2 Ti, bonded to 1 Br of the added atoms", "rise_Å": 0.36, "Bader_charge_e": [2.33, 2.3], "change_of_Löwdin_charge_e": -0.1, "back_bonds_an_atom": {"before": 5.0, "kept": 5.0}, "kept_back_bonds": {"to": "O", "length_Å": [1.911, 1.989], "ICOHP_eV": [-4.71, -3.9], "ICOBI": [0.727, 0.58]}}], "broken_back_bonds_in_the_cell": 0}, "levels_eV": {"about": "The edges are the highest filled and lowest empty levels on the mesh, from the vacuum over the top face. The whole slab's are often states of its untreated back, so the upper half's take only levels with a third or more of their weight above about the starting slab's middle, and can jump by 1 eV or more as a level crosses that share. They are a thin slab's, which may be surface states, and aren't the bulk's ionisation energy or electron affinity.", "edges": {"r²SCAN+rVV10": {"before": {"whole_slab": [-7.53, -5.29], "upper_half": [-7.93, -5.29]}, "after": {"whole_slab": [-7.74, -5.51], "upper_half": [-7.74, -5.46]}}, "HSE06": {"before": {"whole_slab": [-8.27, -4.87], "upper_half": [-8.65, -4.87]}, "after": {"whole_slab": [-8.27, -5.11], "upper_half": [-8.27, -5.05]}}}, "rise_of_the_vacuum_level_over_the_held_atoms'_potential": {"r²SCAN+rVV10": 0.28, "RPBE": 0.32, "rev-vdW-DF2": 0.22, "HSE06": 0.29}}, "other_structures": {"others_that_r²SCAN+rVV10_relaxed_to_within_0.01_to_0.2_eV_a_cell": 5, "some_with_other_sites_or_bonds (which needn't be the next lowest)": [{"r²SCAN+rVV10_energy_above_this_one_eV_a_cell": 0.08, "added_atoms": "2 Br bonded to 1 Ti; 2 H bonded to 1 O. Broken bonds of the surface's own: 1."}]}, "structure": {"about": "Relaxed in r²SCAN+rVV10, in Cartesian Å, and without its 84 deepest atoms.", "cell": [[10.972, 0.0, 0.0], [3.312, 10.46, 0.0], [0.0, 0.0, 30.0]], "added": ["Br 9.62 6.85 13.44", "Br 2.48 1.62 13.44", "H 11.09 4.85 12.86", "H 7.25 10.09 12.85"], "others": ["O 7.61 9.60 12.09", "O 11.44 4.37 12.09", "O 5.26 7.85 12.05", "O 6.67 0.85 12.05", "O 9.09 2.62 12.05", "O 2.84 6.08 12.05", "Ti 4.06 6.96 11.00", "Ti 7.89 1.73 11.00", "Ti 9.55 6.95 11.00", "Ti 2.41 1.72 11.00", "O 5.25 5.33 10.95", "O 9.08 0.10 10.95", "O 6.70 3.36 10.93", "O 2.86 8.59 10.93", "O 10.01 8.84 10.90", "O 7.61 7.08 10.90", "O 2.87 3.61 10.90", "O 11.44 1.85 10.90", "Ti 1.76 5.27 10.86", "Ti 5.59 0.03 10.86", "Ti 6.37 8.64 10.86", "Ti 10.20 3.41 10.86", "O 11.49 6.84 10.86", "O 9.07 5.07 10.86", "O 4.35 1.61 10.86", "O 5.24 10.30 10.86", "Ti 4.78 3.47 10.60", "Ti 11.92 8.70 10.60", "Ti 7.16 5.22 10.60", "Ti 3.33 10.44 10.60", "O 5.24 7.81 9.52", "O 6.71 0.86 9.52", "O 9.07 2.58 9.52", "O 2.88 6.09 9.52", "O 7.64 9.55 9.52", "O 11.47 4.32 9.52", "O 2.40 1.74 8.85", "O 9.54 6.97 8.85", "O 4.79 3.50 8.82", "O 11.94 8.73 8.82", "O 7.13 5.21 8.82", "O 14.27 10.44 8.82"]}, "run_times": ["r²SCAN+rVV10 relaxation of the starting surface in our DFT code, with other functionals' single points (126 atoms): 2,396 s on 16 vCPUs (Intel Xeon).", "r²SCAN+rVV10 relaxations of a gas in our DFT code, with other functionals' single points, 2 runs (2 to 3 atoms): 320 to 800 s each on 8 vCPUs (AMD EPYC).", "relaxations with the treatment undone, on the learned potential PET-MAD-S (1.6): 31 s on 16 vCPUs (AMD EPYC 9755).", "HSE06 single points in our DFT code, from r²SCAN+rVV10's states, 2 runs (126 to 130 atoms): 1,237 to 1,459 s each on 32 vCPUs (Intel Xeon).", "basin hopping on the learned potentials PET-MAD-XS and PET-MAD-S (1.6), 2 runs (130 atoms): 1,574 to 1,917 s each on 16 vCPUs (AMD EPYC, Intel Xeon).", "r²SCAN+rVV10 relaxations of a coverage's candidates in our DFT code, with other functionals' single points (130 atoms): 4,423 s on 16 vCPUs (Intel Xeon 6975P-C).", "relaxations with a learned potential, and not DFT, 2 runs (130 atoms): 2 to 4 s each on one shared H100.", "r²SCAN+rVV10 relaxations of the surfaces that products leave behind, in our DFT code, with other functionals' single points (127 atoms): 806 s on 16 vCPUs (AMD EPYC)."]}